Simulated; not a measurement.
{"material": "amorphous Al₀.₇Si₀.₃O₁.₆₅ on monolayer WS₂", "family": "amorphous insulators on monolayer channels", "design": {"channel": "WS2", "host": "Al", "guest": "Si", "share": 0.3, "nitrogen": 0}, "what": "one periodic stack of amorphous Al₀.₇Si₀.₃O₁.₆₅ and monolayer WS₂, with two interfaces", "formula": "Al36W12H8O88S24Si15", "method": "A stack is periodic, with one perfect trigonal prismatic sheet of 12 formula units between the two faces of a film of the insulator. The film was melted and quenched alone by the learned potential PET-MAD, with every mass set to 25 u, and four hydrogens on each face, which extra anions balance (two H₂O in an oxide). Restraints kept it within 21 Å, the anions apart, and each hydrogen on an anion near its face. That potential, with D3's dispersion, laid the sheet on the film and set the stack's height. Then r²SCAN+rVV10 relaxed its atoms for up to about eight steps at Γ, and r²SCAN at one other k-point lined up the sheet and the film's middle by the potentials at their atoms. The insulator's edges are medians over 6 cells of the glass alone, which PET-MAD quenched and r²SCAN relaxed. They are from PBE0 with 1/ε∞ of exact exchange, in one snapshot of PET-MAD's zero-point and 300 K vibrations. The sheet is cut from the 2H crystal, as r²SCAN+rVV10 relaxes that. Its edges are the free sheet's in HSE06, each moved as spin–orbit coupling moves r²SCAN's. The code is our DFT code, but for the crystal, the spin–orbit shifts and the glass's ε∞, which are VASP's.", "check_against_measurements": {"summary": "This method failed its check, against 20 barriers for holes by photoemission on MoS₂ and WS₂ of one or more layers. A change of insulator was 1.31 eV off (root mean square), where 0.5 was allowed and predicting no change gives 1.28. The values were 1.0 eV off, and the worst, one each of TiO₂ and ZnO, 2.5 eV. Three changes of channel on silica were 0.95 eV off, against 0.57. Six conduction edges by internal photoemission were from 0.4 eV too low to 1.4 eV too high. These figures are from before hydrogen was tethered to the anions in the melt. The channel's gap, which the barrier for electrons subtracts, is unchecked, as are the density, the permittivity and the bonds.", "properties": {}}, "caveats": ["The barriers rest on the dipoles of the film's faces, which the potential and the assumed amount of hydrogen set, and the standard errors leave that out. The potential feels no long-range field, and nothing keeps a film unpolarised. So a stack's barriers are for the film's middle, between faces whose own can differ by 2 eV. An insulator that is grown on a sheet may meet it quite differently, and its screening of the sheet's gap isn't included.", "A stack has a gap if r²SCAN gives it over 0.3 eV at its one k-point. The others are averaged in, and the mean is unsound if they are the majority.", "By our own rule, a cell is partly crystallised if its cations' strongest Bragg peak is over half a perfect crystal's. Glassy ones have 0.15 to 0.4 of it, and some lie between.", "The hybrid's gaps of these glasses can miss those of real films by about 2 eV either way. Silica's is 9.9 eV against a measured 8.9 (Afanas'ev and Stesmans, 2000).", "The quick quench leaves defects in some films, such as molecules of water, or silicon with under four anions."], "against_photoemission": "This very pair wasn't compared. In the check's Al₂O₃ on monolayer WS₂, the barrier for holes is 0.32 eV above one group's measured value. This design may miss by another amount.", "this_stack": {"electron_barrier_ev": 2.706, "hole_barrier_ev": 3.066, "r2scan_gap_at_one_k_point_ev": 2.388}, "mean_of_all_stacks": {"electron_barrier_ev": 1.896, "hole_barrier_ev": 3.88, "percent_with_a_gap": 100.0}, "partly_crystallised": false, "strongest_bragg_peak_of_the_cations": 0.193, "closest_pair_across_without_hydrogen": {"atoms": "S–O", "angstrom": 2.89}, "hydrogens_on_no_anion": 0, "oxygens_with_two_or_more_hydrogens": 0, "silicons_with_under_four_anions": 0, "quench_ps": 14.1, "structure_from_learned_potential": {"lattice_angstrom": [[10.97, 0.0, 0.0], [-5.485, 9.5, 0.0], [0.0, 0.0, 27.217]], "sites_fractional": [["W", 0.1922, 0.6741, 0.0555], ["S", 0.8602, 0.3412, 0.9979], ["S", 0.8587, 0.3405, 0.1127], ["W", 0.359, 0.0074, 0.0553], ["S", 0.0252, 0.6736, 0.9982], ["S", 0.0264, 0.6751, 0.1123], ["W", 0.1938, 0.1737, 0.0556], ["S", 0.8593, 0.8406, 0.9978], ["S", 0.8592, 0.8402, 0.1127], ["W", 0.3602, 0.5069, 0.0559], ["S", 0.0264, 0.1741, 0.9985], ["S", 0.0263, 0.1738, 0.1121], ["W", 0.5259, 0.8404, 0.0553], ["S", 0.193, 0.5057, 0.9994], ["S", 0.1921, 0.5075, 0.113], ["W", 0.526, 0.3407, 0.0553], ["S", 0.1925, 0.0073, 0.9978], ["S", 0.1927, 0.0071, 0.1128], ["W", 0.6929, 0.6738, 0.0551], ["S", 0.3589, 0.3408, 0.9982], ["S", 0.3601, 0.3407, 0.1129], ["W", 0.8585, 0.0062, 0.0554], ["S", 0.5248, 0.6733, 0.998], ["S", 0.5275, 0.6748, 0.1125], ["W", 0.6927, 0.1741, 0.0552], ["S", 0.3587, 0.8399, 0.9981], ["S", 0.3592, 0.8407, 0.1126], ["W", 0.8593, 0.5071, 0.0554], ["S", 0.526, 0.1742, 0.9979], ["S", 0.526, 0.1743, 0.1126], ["W", 0.0259, 0.8408, 0.0552], ["S", 0.6931, 0.5071, 0.9977], ["S", 0.693, 0.5077, 0.1127], ["W", 0.0248, 0.3402, 0.0557], ["S", 0.6923, 0.0069, 0.998], ["S", 0.6922, 0.0073, 0.1128], ["Al", 0.3791, 0.5105, 0.5179], ["Al", 0.3658, 0.3913, 0.7867], ["O", 0.3949, 0.7082, 0.3046], ["O", 0.8953, 0.0212, 0.4053], ["Al", 0.0274, 0.5712, 0.2483], ["Al", 0.0336, 0.8129, 0.8011], ["Al", 0.5886, 0.656, 0.8048], ["O", 0.8062, 0.1006, 0.4881], ["Al", 0.0062, 0.7733, 0.4541], ["O", 0.719, 0.3462, 0.7834], ["Al", 0.5822, 0.4602, 0.6967], ["Si", 0.0591, 0.1139, 0.6557], ["O", 0.9878, 0.6607, 0.2956], ["O", 0.7743, 0.7745, 0.5634], ["O", 0.7855, 0.1979, 0.2727], ["O", 0.3968, 0.3712, 0.5513], ["O", 0.7972, 0.2024, 0.3707], ["O", 0.2128, 0.2729, 0.4036], ["Al", 0.8536, 0.6509, 0.7077], ["O", 0.8396, 0.0791, 0.7684], ["O", 0.4545, 0.7098, 0.796], ["O", 0.0517, 0.9537, 0.4697], ["Al", 0.8179, 0.9301, 0.7962], ["Si", 0.4415, 0.2796, 0.5163], ["O", 0.9562, 0.9511, 0.6364], ["Si", 0.9488, 0.2563, 0.2653], ["O", 0.4657, 0.68, 0.6896], ["O", 0.2796, 0.18, 0.3042], ["Al", 0.1509, 0.5009, 0.6014], ["O", 0.6708, 0.9519, 0.3399], ["O", 0.5142, 0.1871, 0.6049], ["O", 0.1134, 0.7717, 0.847], ["O", 0.0129, 0.1901, 0.3087], ["Al", 0.943, 0.1656, 0.3692], ["O", 0.5517, 0.6193, 0.5045], ["Si", 0.881, 0.3482, 0.4046], ["O", 0.1905, 0.745, 0.2414], ["Al", 0.1, 0.1128, 0.2622], ["O", 0.155, 0.6146, 0.9108], ["O", 0.9744, 0.1558, 0.2242], ["Al", 0.112, 0.8331, 0.279], ["Al", 0.7106, 0.886, 0.4099], ["Al", 0.3085, 0.3772, 0.6084], ["Al", 0.179, 0.9679, 0.5135], ["O", 0.1781, 0.5724, 0.8186], ["O", 0.0277, 0.336, 0.5774], ["O", 0.5913, 0.9275, 0.4359], ["O", 0.0546, 0.8787, 0.5632], ["O", 0.3329, 0.1173, 0.5227], ["O", 0.3059, 0.523, 0.5726], ["O", 0.555, 0.0718, 0.51], ["Al", 0.3562, 0.0879, 0.3351], ["O", 0.9022, 0.5229, 0.2037], ["O", 0.0289, 0.713, 0.6794], ["O", 0.5493, 0.1841, 0.3286], ["O", 0.1848, 0.2011, 0.6174], ["Al", 0.5847, 0.7784, 0.3228], ["O", 0.7217, 0.5284, 0.3368], ["Si", 0.3593, 0.2692, 0.4073], ["O", 0.1633, 0.9147, 0.757], ["O", 0.4763, 0.3861, 0.3674], ["O", 0.521, 0.2635, 0.7028], ["O", 0.6254, 0.7163, 0.377], ["O", 0.5181, 0.3562, 0.2607], ["O", 0.6891, 0.5252, 0.4369], ["Si", 0.3507, 0.5204, 0.6908], ["Al", 0.2087, 0.8319, 0.7108], ["O", 0.0473, 0.9391, 0.2648], ["Al", 0.9038, 0.6098, 0.3526], ["Al", 0.8832, 0.2777, 0.6324], ["O", 0.7058, 0.9362, 0.678], ["Si", 0.9252, 0.9063, 0.5798], ["O", 0.1119, 0.1072, 0.7088], ["O", 0.9237, 0.5076, 0.8542], ["O", 0.7133, 0.7782, 0.7602], ["O", 0.9828, 0.4594, 0.6476], ["O", 0.7731, 0.8415, 0.4685], ["Al", 0.3502, 0.8275, 0.275], ["O", 0.2651, 0.2177, 0.794], ["O", 0.2633, 0.4767, 0.469], ["Al", 0.9186, 0.1927, 0.5399], ["O", 0.8902, 0.6105, 0.5937], ["Al", 0.6275, 0.5573, 0.3862], ["Al", 0.6971, 0.3079, 0.7227], ["Al", 0.804, 0.5047, 0.8118], ["Al", 0.5862, 0.3625, 0.3187], ["O", 0.7762, 0.2015, 0.5783], ["O", 0.2375, 0.2235, 0.2201], ["O", 0.6094, 0.872, 0.5308], ["O", 0.3212, 0.9597, 0.6722], ["Al", 0.7531, 0.463, 0.4802], ["Al", 0.8058, 0.0902, 0.7075], ["Al", 0.6637, 0.1056, 0.3197], ["O", 0.1521, 0.8006, 0.4956], ["O", 0.0239, 0.3262, 0.4089], ["O", 0.4234, 0.4315, 0.6639], ["O", 0.4347, 0.4964, 0.8415], ["O", 0.988, 0.9479, 0.8043], ["Si", 0.2972, 0.6357, 0.7758], ["O", 0.2837, 0.4812, 0.7485], ["Al", 0.1421, 0.068, 0.7662], ["Si", 0.6743, 0.7714, 0.5184], ["O", 0.6137, 0.3362, 0.5216], ["Si", 0.4223, 0.6078, 0.2623], ["O", 0.3345, 0.1162, 0.3957], ["O", 0.7576, 0.4718, 0.694], ["O", 0.5207, 0.9763, 0.2659], ["O", 0.2508, 0.7123, 0.7361], ["O", 0.7043, 0.5844, 0.8364], ["O", 0.3381, 0.4443, 0.2755], ["O", 0.0624, 0.2151, 0.4867], ["Al", 0.6172, 0.1888, 0.5584], ["O", 0.0443, 0.4225, 0.2583], ["O", 0.1315, 0.6552, 0.5913], ["O", 0.7008, 0.8308, 0.8474], ["O", 0.902, 0.6594, 0.7706], ["O", 0.5892, 0.6852, 0.2715], ["O", 0.2797, 0.9165, 0.3116], ["Si", 0.0892, 0.6157, 0.8568], ["Al", 0.0246, 0.7007, 0.5465], ["O", 0.8192, 0.358, 0.4557], ["O", 0.9316, 0.475, 0.368], ["Si", 0.1496, 0.3322, 0.4461], ["O", 0.5287, 0.4934, 0.7563], ["Si", 0.3543, 0.3068, 0.2612], ["Al", 0.6476, 0.7721, 0.699], ["O", 0.9532, 0.1794, 0.6625], ["O", 0.3796, 0.6546, 0.2118], ["O", 0.9371, 0.0363, 0.5474], ["O", 0.971, 0.7461, 0.3929], ["Si", 0.9964, 0.6063, 0.6319], ["O", 0.2182, 0.4567, 0.6543], ["O", 0.9026, 0.6257, 0.4963], ["Si", 0.6318, 0.9927, 0.4905], ["Al", 0.9342, 0.0238, 0.4739], ["O", 0.4193, 0.326, 0.4614], ["Al", 0.4414, 0.1268, 0.6602], ["O", 0.7583, 0.2168, 0.6871], ["O", 0.7077, 0.6551, 0.6807], ["H", 0.8555, 0.5753, 0.1973], ["H", 0.3028, 0.59, 0.1909], ["H", 0.5739, 0.9987, 0.2358], ["H", 0.9978, 0.1786, 0.1895], ["H", 0.2208, 0.7067, 0.923], ["H", 0.6388, 0.864, 0.8579], ["H", 0.3742, 0.5204, 0.8595], ["H", 0.6701, 0.5583, 0.8694]]}, "structure_after_r2scan": {"lattice_angstrom": [[10.97, 0.0, 0.0], [-5.485, 9.5, 0.0], [0.0, 0.0, 27.217]], "sites_fractional": [["W", 0.2238, 0.6911, 0.0568], ["S", 0.8912, 0.3579, 0.9985], ["S", 0.8905, 0.3567, 0.1142], ["W", 0.3908, 0.0241, 0.0567], ["S", 0.0571, 0.6921, 0.9996], ["S", 0.0574, 0.6908, 0.1145], ["W", 0.2254, 0.191, 0.057], ["S", 0.8915, 0.8574, 0.9989], ["S", 0.8904, 0.8573, 0.1146], ["W", 0.392, 0.5238, 0.0572], ["S", 0.0579, 0.1903, 0.9991], ["S", 0.0571, 0.1905, 0.1135], ["W", 0.5575, 0.857, 0.0567], ["S", 0.2257, 0.5236, 1.0], ["S", 0.2231, 0.5231, 0.1141], ["W", 0.5577, 0.3573, 0.0567], ["S", 0.2241, 0.0242, 0.9992], ["S", 0.2249, 0.0244, 0.1149], ["W", 0.7247, 0.6909, 0.0565], ["S", 0.3911, 0.3575, 0.9992], ["S", 0.3921, 0.3574, 0.1148], ["W", 0.8901, 0.0231, 0.0565], ["S", 0.5573, 0.6901, 0.999], ["S", 0.5593, 0.6914, 0.1144], ["W", 0.7246, 0.1909, 0.0564], ["S", 0.3903, 0.8571, 0.999], ["S", 0.3911, 0.8579, 0.1144], ["W", 0.8912, 0.524, 0.0568], ["S", 0.5574, 0.1906, 0.999], ["S", 0.5582, 0.1907, 0.1144], ["W", 0.0577, 0.858, 0.0572], ["S", 0.7245, 0.5238, 0.9989], ["S", 0.7243, 0.5242, 0.114], ["W", 0.0565, 0.3569, 0.0564], ["S", 0.7239, 0.0235, 0.9988], ["S", 0.7238, 0.024, 0.1143], ["Al", 0.3724, 0.5066, 0.5175], ["Al", 0.3588, 0.3875, 0.7857], ["O", 0.3893, 0.7056, 0.305], ["O", 0.8873, 0.0183, 0.4056], ["Al", 0.02, 0.5672, 0.2485], ["Al", 0.025, 0.807, 0.801], ["Al", 0.5805, 0.653, 0.8042], ["O", 0.7972, 0.0947, 0.4883], ["Al", 0.9953, 0.7698, 0.4537], ["O", 0.7079, 0.3397, 0.7828], ["Al", 0.5753, 0.4577, 0.6956], ["Si", 0.0512, 0.1094, 0.656], ["O", 0.9831, 0.6573, 0.2964], ["O", 0.7677, 0.7705, 0.5636], ["O", 0.7802, 0.1958, 0.2734], ["O", 0.3874, 0.3659, 0.5509], ["O", 0.7899, 0.1989, 0.3716], ["O", 0.2044, 0.2681, 0.4032], ["Al", 0.8455, 0.6472, 0.7075], ["O", 0.8298, 0.074, 0.768], ["O", 0.4473, 0.7077, 0.7944], ["O", 0.0448, 0.9513, 0.4693], ["Al", 0.81, 0.9258, 0.7956], ["Si", 0.4328, 0.2748, 0.5159], ["O", 0.9494, 0.9467, 0.6363], ["Si", 0.9433, 0.2537, 0.2655], ["O", 0.4588, 0.6765, 0.6887], ["O", 0.2726, 0.1771, 0.3034], ["Al", 0.143, 0.4973, 0.6009], ["O", 0.6633, 0.9488, 0.341], ["O", 0.5037, 0.1835, 0.6038], ["O", 0.105, 0.765, 0.8466], ["O", 0.0062, 0.1866, 0.3089], ["Al", 0.9367, 0.163, 0.3695], ["O", 0.5461, 0.6132, 0.5043], ["Si", 0.8736, 0.3447, 0.4056], ["O", 0.1821, 0.7402, 0.2406], ["Al", 0.0933, 0.1088, 0.2622], ["O", 0.1393, 0.601, 0.9107], ["O", 0.9687, 0.1539, 0.224], ["Al", 0.1053, 0.8289, 0.2784], ["Al", 0.703, 0.8833, 0.4099], ["Al", 0.2997, 0.3729, 0.608], ["Al", 0.171, 0.9623, 0.5129], ["O", 0.1727, 0.5698, 0.8181], ["O", 0.0203, 0.3318, 0.577], ["O", 0.5812, 0.9191, 0.4368], ["O", 0.0468, 0.874, 0.5629], ["O", 0.3247, 0.1122, 0.5217], ["O", 0.2972, 0.5187, 0.5716], ["O", 0.5461, 0.0654, 0.5105], ["Al", 0.3495, 0.0838, 0.3342], ["O", 0.8883, 0.5169, 0.2063], ["O", 0.0198, 0.7092, 0.6784], ["O", 0.5427, 0.1813, 0.3276], ["O", 0.1789, 0.1963, 0.6183], ["Al", 0.5787, 0.7758, 0.3233], ["O", 0.7136, 0.5268, 0.3352], ["Si", 0.3517, 0.2653, 0.4067], ["O", 0.1548, 0.9094, 0.7569], ["O", 0.468, 0.3826, 0.3666], ["O", 0.5121, 0.2597, 0.7017], ["O", 0.6197, 0.7132, 0.3774], ["O", 0.5108, 0.3527, 0.2596], ["O", 0.6808, 0.5106, 0.4341], ["Si", 0.3442, 0.5169, 0.6901], ["Al", 0.1997, 0.8279, 0.7101], ["O", 0.0397, 0.9348, 0.2647], ["Al", 0.8948, 0.6065, 0.3525], ["Al", 0.8758, 0.2736, 0.6322], ["O", 0.6987, 0.9323, 0.6772], ["Si", 0.9184, 0.903, 0.5797], ["O", 0.1001, 0.0998, 0.7094], ["O", 0.914, 0.5006, 0.8529], ["O", 0.7066, 0.7739, 0.7595], ["O", 0.9762, 0.4554, 0.6472], ["O", 0.7663, 0.8374, 0.4687], ["Al", 0.3437, 0.8224, 0.2733], ["O", 0.2586, 0.2136, 0.7936], ["O", 0.2575, 0.4745, 0.4681], ["Al", 0.9103, 0.1889, 0.5396], ["O", 0.8804, 0.6029, 0.5927], ["Al", 0.6204, 0.5533, 0.3855], ["Al", 0.6877, 0.3031, 0.7221], ["Al", 0.7937, 0.4987, 0.8111], ["Al", 0.5795, 0.3598, 0.3177], ["O", 0.7683, 0.1982, 0.578], ["O", 0.2296, 0.22, 0.2196], ["O", 0.6016, 0.8656, 0.5313], ["O", 0.3112, 0.9569, 0.6714], ["Al", 0.7452, 0.458, 0.4802], ["Al", 0.7971, 0.0857, 0.7071], ["Al", 0.6575, 0.1025, 0.32], ["O", 0.1414, 0.7947, 0.4946], ["O", 0.0183, 0.3252, 0.4084], ["O", 0.4165, 0.4284, 0.6627], ["O", 0.4259, 0.4937, 0.8403], ["O", 0.98, 0.9428, 0.8044], ["Si", 0.2895, 0.6324, 0.7746], ["O", 0.276, 0.4774, 0.7476], ["Al", 0.1347, 0.0629, 0.7665], ["Si", 0.6675, 0.7662, 0.5185], ["O", 0.6047, 0.3307, 0.5209], ["Si", 0.4181, 0.6069, 0.2626], ["O", 0.3279, 0.1128, 0.3947], ["O", 0.7502, 0.4678, 0.6936], ["O", 0.5158, 0.9704, 0.2655], ["O", 0.2412, 0.7069, 0.7345], ["O", 0.6944, 0.5787, 0.8356], ["O", 0.3318, 0.4424, 0.274], ["O", 0.0539, 0.2126, 0.4862], ["Al", 0.6086, 0.1841, 0.5582], ["O", 0.0396, 0.4197, 0.2581], ["O", 0.123, 0.6513, 0.5908], ["O", 0.6917, 0.8259, 0.8464], ["O", 0.8935, 0.6541, 0.7702], ["O", 0.5843, 0.681, 0.2728], ["O", 0.2737, 0.9131, 0.3101], ["Si", 0.0794, 0.6082, 0.856], ["Al", 0.0149, 0.6953, 0.5457], ["O", 0.8174, 0.3553, 0.458], ["O", 0.9191, 0.4702, 0.3688], ["Si", 0.1429, 0.3294, 0.4456], ["O", 0.5206, 0.49, 0.7549], ["Si", 0.3472, 0.3041, 0.2604], ["Al", 0.6407, 0.7687, 0.6983], ["O", 0.9452, 0.1747, 0.662], ["O", 0.3784, 0.6616, 0.2131], ["O", 0.9305, 0.0329, 0.5471], ["O", 0.9593, 0.743, 0.3927], ["Si", 0.9872, 0.6011, 0.6314], ["O", 0.2113, 0.4532, 0.6536], ["O", 0.8907, 0.6236, 0.4959], ["Si", 0.623, 0.9862, 0.491], ["Al", 0.9267, 0.0202, 0.4738], ["O", 0.4105, 0.3219, 0.461], ["Al", 0.4301, 0.1242, 0.659], ["O", 0.7511, 0.2134, 0.6865], ["O", 0.7008, 0.6519, 0.6798], ["H", 0.8267, 0.5553, 0.2072], ["H", 0.3086, 0.6005, 0.1893], ["H", 0.5625, 0.0066, 0.2345], ["H", 0.0018, 0.1844, 0.1905], ["H", 0.2247, 0.6862, 0.9187], ["H", 0.6339, 0.8613, 0.8594], ["H", 0.3631, 0.5164, 0.8575], ["H", 0.6575, 0.5496, 0.8683]]}, "definitions": "The barrier for holes is the channel's valence edge less the insulator's, and that for electrons is the insulator's conduction edge less the channel's. By our own rule, the glass's valence edge passes over one filled level for every 20 anions, which in oxides usually puts it 0.2 to 0.7 eV under the highest, and with nitrogen can put it further. Its conduction edge passes over up to as many empty levels that are spread over fewer than ten atoms.", "run_times": ["r²SCAN and HSE06 on the channel in our DFT code, 2 runs (3 to 12 atoms): 22 to 28 s each on 16 vCPUs (AMD EPYC, Intel Xeon).", "melt, quench and vibrations of the glass with PET-MAD, 6 runs (122 atoms): 1,939 to 2,261 s each on 4 vCPUs (AMD EPYC, Intel Xeon).", "r²SCAN relaxation of the glass in our DFT code, 6 runs (122 atoms): 97 to 336 s each on 16 vCPUs (AMD EPYC, Intel Xeon).", "levels of the glass in our DFT code, once with HSE06 and twice with dielectric-dependent PBE0, 6 runs (122 atoms): 254 to 381 s each on 16 vCPUs (Intel Xeon).", "melt and quench of the film with PET-MAD, 16 runs (147 atoms): 2,359 to 2,968 s each on 4 vCPUs (AMD EPYC).", "relaxation of the sheet on the film with PET-MAD and D3, 16 runs (183 atoms): 228 to 1,044 s each on 4 vCPUs (AMD EPYC, Intel Xeon).", "r²SCAN+rVV10 relaxation of the stack in our DFT code, 16 runs (183 atoms): 60 to 140 s each on 16 vCPUs (AMD EPYC, Intel Xeon)."]}